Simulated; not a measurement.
{"material": "Cr(110) on LaScO₃(100) (orthorhombic perovskite structure)", "family": "metal films on oxides and halides", "design": {"metal": "Cr(110)", "substrate": "LaScO3(100)"}, "interface": "Cr(110) on LaScO₃(100) (orthorhombic perovskite structure)", "metal_structure": "bcc", "model": "A clean film on a clean face, at 0 K. It is strained to a common cell with at least six of its atoms to a layer, and never to a smaller one or a multiple of that, even where the two lattices match, so it usually meets the face at many different sites. The work of adhesion is the work to part them, or twice the metal's surface energy if that is less. The contact angle follows from it by the Young–Dupré equation.", "method": "r²SCAN+rVV10 with PAW at 450 eV, in our DFT code. The learned potential PET-MAD searched for the face's reconstruction and the film's placing, and DFT relaxed the lowest that it found, with the ceramic's lower half held and the film's outer layers rigid. There is no dipole correction. Each material's crystal and surface energy, and an insulator's band edges, were calculated once beforehand, and aren't among this design's timed runs.", "check_against_measurements": {"summary": "The work of adhesion was compared with published wetting, mostly read at second hand (Harding 1970, Ogino 1973, Li 1992, Gladkikh 2015, and others). Nearly all is of liquid drops, whose works were divided by 0.78, the median ratio of the liquids' measured tensions to the calculated surface energies. On 46 pairs, changes were 0.73 J/m² off, against 0.84 for predicting none, but changes of substrate alone were no better than predicting none, and Fe, Co and Ni on silica came out about 1 J/m² too low. So the least change is supported only for a change of metal. A single contact angle, fitted to all pairs, does better, at 0.60. Pairs that reacted in the laboratory were left out, though some are allowed here, such as Ti on MgO. The angle was not scored, and the height and the barrier are unchecked. Three pairs that were found later, on Y₂O₃ and BaTiO₃, were missed by 0.4 to 0.6 J/m², and leave those figures nearly as they are. Only 16 of the listed crystals were compared, so the rest are unchecked, as are films of Sb, Bi and compounds.", "properties": {"work of adhesion": {"bar": "missed, with an error in a change of 0.73 J/m² where at most 0.45 was allowed, and 73% of signs right where 80% were needed", "least_change_taken_as_resolved": "0.8 J/m²"}}, "failed": {"a work of adhesion's change between two substrates": "an error in a change of 0.68 J/m², against a bar of 0.45 and 0.60 for predicting no change"}}, "known_limit": "The work to part is the strained film's, while the metal's surface energy is the unstrained one. The contact angle, the cap on the work of adhesion and any interface energy therefore mix the two, and may be biased where the strain changes the film's area by over 5%, as it does in this cell. The size of that bias wasn't calculated.", "warnings": ["This method makes chromium far too magnetic, with 2.4 to 2.8 μB inside test films and a lattice constant of 2.945 Å in our DFT code, and 2.7 μB and 2.950 Å for the crystal in VASP, against a measured 0.62 μB and 2.884 Å (as quoted by Harris-Lee et al. 2021, arXiv:2103.02532). Held nonmagnetic, in cells of other strains, its surface energy was a quarter higher, and its work to part about 0.1 J/m² higher on three oxides and 1.0 higher on one nitride. So its values needn't be real chromium's.", "The pair was screened for reactions by a potential with no spin, which can miss this metal's."], "work_of_adhesion_J_per_m2": 2.12, "work_to_part_J_per_m2": 2.12, "work_to_part_before_sides_relax_J_per_m2": 3.1, "work_to_part_by_PET_MAD_J_per_m2": 2.01, "contact_angle_degrees": 109, "metal_surface_energy_J_per_m2": 3.13, "ceramic_surface_energy_mean_of_both_faces_J_per_m2": 1.45, "first_layer_above_highest_ceramic_atom_angstrom": 1.41, "first_layer_to_nearest_ceramic_atom": {"Cr–O": {"least_angstrom": 2.04, "mean_angstrom": 2.26}, "Cr–La": {"least_angstrom": 3.03, "mean_angstrom": 3.41}, "Cr–Sc": {"least_angstrom": 2.82, "mean_angstrom": 3.29}}, "in_the_top_angstrom_of_a_cell_of_the_bare_face": "4 O, 1 La and 2 Sc", "area_angstrom2": 45.7, "film_principal_strains": [-0.031, -0.0383], "angle_as_laid_between_film_shortest_in_plane_bond_and_face_shortest_repeat_degrees": 54.9, "k_mesh": [5, 3, 1], "electron_barrier_with_HSE06_edges_eV": 1.46, "ceramic_HSE06_gap_on_its_mesh_eV": 5.86, "barrier_range_over_the_middle_atoms_eV": 0.32, "barrier_definition": "The bulk's HSE06 conduction edge, lined up on the electrostatic potential at the slab's middle atoms, less the slab's r²SCAN+rVV10 Fermi level. The range is the span of those atoms' line-ups. That span is between single sites of a thin, relaxed slab, and isn't the mean's error. In 173 test designs the innermost atoms alone moved the mean by at most about 0.25 eV.", "bulk_HSE06_and_r2SCAN_edges_seconds_on_16_CPUs": 309, "crystals": ["LaScO₃ is indexed in Pnma, with a = 5.776 Å, b = 8.071 Å, c = 5.665 Å, as DFT relaxed it. It started from the Crystallography Open Database's entry 1532823, which PET-MAD relaxed first."], "structure_relaxed_by_PET_MAD": {"cell_angstrom": [[0.0, 5.665, 0.0], [-8.071, 0.0, 0.0], [0.0, 0.0, 29.269]], "elements": ["O", "O", "La", "O", "Sc", "Sc", "O", "La", "O", "O", "O", "O", "La", "O", "Sc", "Sc", "O", "La", "O", "O", "O", "O", "La", "O", "Sc", "Sc", "O", "La", "O", "O", "O", "O", "La", "O", "Sc", "Sc", "O", "La", "O", "O", "Cr", "Cr", "Cr", "Cr", "Cr", "Cr", "Cr", "Cr", "Cr", "Cr", "Cr", "Cr", "Cr", "Cr", "Cr", "Cr", "Cr", "Cr", "Cr", "Cr", "Cr", "Cr", "Cr", "Cr", "Cr", "Cr", "Cr", "Cr", "Cr", "Cr", "Cr", "Cr"], "positions_angstrom": [[-4.155, 0.891, 5.501], [-7.952, 0.891, 5.5], [-2.018, 0.109, 6.211], [-6.054, 3.338, 6.114], [-7.97, 2.668, 6.434], [-4.138, 2.668, 6.433], [-2.018, 2.457, 6.499], [-6.055, 5.635, 6.536], [-3.653, 4.466, 7.526], [-0.382, 4.466, 7.526], [-4.447, 1.719, 8.154], [-7.659, 1.718, 8.153], [-2.019, 2.933, 8.971], [-6.054, 5.099, 9.076], [-8.049, 5.636, 9.234], [-4.059, 5.636, 9.233], [-2.018, 0.529, 9.326], [-6.054, 2.774, 9.602], [-3.618, 3.99, 10.446], [-0.418, 3.99, 10.446], [-4.424, 1.14, 11.001], [-7.681, 1.138, 10.995], [-2.011, 5.589, 11.864], [-6.05, 3.297, 12.117], [-0.059, 2.82, 12.142], [-3.979, 2.819, 12.15], [-2.021, 2.256, 12.293], [-6.057, 0.03, 12.326], [-3.558, 4.479, 13.42], [-0.44, 4.489, 13.379], [-4.252, 1.704, 13.939], [-7.854, 1.702, 13.907], [-2.023, 2.865, 14.781], [-6.047, 5.296, 14.628], [0.006, 5.708, 15.094], [-4.023, 5.708, 15.125], [-1.972, 0.499, 15.376], [-6.07, 2.928, 14.924], [-4.199, 3.82, 16.324], [-0.27, 3.815, 16.28], [-3.658, 5.052, 17.806], [-7.649, 5.005, 17.77], [-3.696, 7.963, 17.617], [-7.698, 7.942, 17.627], [-5.792, 6.569, 17.747], [-1.875, 6.488, 17.45], [-5.636, 3.742, 17.813], [-1.592, 3.689, 17.807], [-5.697, 5.11, 19.704], [-1.653, 5.113, 19.666], [-5.709, 7.935, 19.657], [-1.673, 7.937, 19.642], [-3.671, 6.53, 19.686], [-7.773, 6.524, 19.654], [-3.67, 3.689, 19.715], [-7.709, 3.688, 19.702], [-3.687, 5.101, 21.687], [-7.722, 5.101, 21.687], [-3.687, 7.933, 21.687], [-7.722, 7.933, 21.687], [-5.705, 6.517, 21.687], [-1.669, 6.517, 21.687], [-5.705, 3.685, 21.687], [-1.669, 3.685, 21.687], [-5.705, 5.101, 23.769], [-1.669, 5.101, 23.769], [-5.705, 7.933, 23.769], [-1.669, 7.933, 23.769], [-3.687, 6.517, 23.769], [-7.722, 6.517, 23.769], [-3.687, 3.685, 23.769], [-7.722, 3.685, 23.769]]}, "structure_relaxed_by_DFT": {"cell_angstrom": [[0.0, 5.665, 0.0], [-8.071, 0.0, 0.0], [0.0, 0.0, 29.269]], "elements": ["O", "O", "La", "O", "Sc", "Sc", "O", "La", "O", "O", "O", "O", "La", "O", "Sc", "Sc", "O", "La", "O", "O", "O", "O", "La", "O", "Sc", "Sc", "O", "La", "O", "O", "O", "O", "La", "O", "Sc", "Sc", "O", "La", "O", "O", "Cr", "Cr", "Cr", "Cr", "Cr", "Cr", "Cr", "Cr", "Cr", "Cr", "Cr", "Cr", "Cr", "Cr", "Cr", "Cr", "Cr", "Cr", "Cr", "Cr", "Cr", "Cr", "Cr", "Cr", "Cr", "Cr", "Cr", "Cr", "Cr", "Cr", "Cr", "Cr"], "positions_angstrom": [[-4.155, 0.891, 5.501], [-7.952, 0.891, 5.5], [-2.018, 0.109, 6.211], [-6.054, 3.338, 6.114], [-7.97, 2.668, 6.434], [-4.138, 2.668, 6.433], [-2.018, 2.457, 6.499], [-6.055, 5.635, 6.536], [-3.653, 4.466, 7.526], [-0.382, 4.466, 7.526], [-4.447, 1.719, 8.154], [-7.659, 1.718, 8.153], [-2.019, 2.933, 8.971], [-6.054, 5.099, 9.076], [-8.049, 5.636, 9.234], [-4.059, 5.636, 9.233], [-2.018, 0.529, 9.326], [-6.054, 2.774, 9.602], [-3.618, 3.99, 10.446], [-0.418, 3.99, 10.446], [-4.433, 1.137, 10.975], [-7.681, 1.136, 10.97], [-2.019, 5.583, 11.889], [-6.058, 3.289, 12.08], [-0.065, 2.802, 12.145], [-3.989, 2.803, 12.155], [-2.029, 2.25, 12.247], [-6.059, 0.024, 12.323], [-3.582, 4.459, 13.394], [-0.443, 4.465, 13.361], [-4.295, 1.673, 13.901], [-7.855, 1.67, 13.875], [-2.046, 2.858, 14.815], [-6.058, 5.255, 14.585], [-0.01, 5.668, 15.049], [-4.04, 5.672, 15.091], [-2.001, 0.477, 15.301], [-6.09, 2.908, 14.96], [-4.22, 3.81, 16.305], [-0.274, 3.818, 16.259], [-3.606, 5.032, 17.82], [-7.606, 5.022, 17.757], [-3.639, 7.968, 17.647], [-7.653, 7.944, 17.629], [-5.673, 6.521, 17.724], [-1.687, 6.469, 17.467], [-5.624, 3.703, 17.842], [-1.589, 3.672, 17.814], [-5.653, 5.105, 19.871], [-1.609, 5.105, 19.844], [-5.655, 7.918, 19.838], [-1.616, 7.908, 19.813], [-3.624, 6.515, 19.832], [-7.69, 6.512, 19.81], [-3.615, 3.67, 19.881], [-7.662, 3.672, 19.87], [-3.636, 5.092, 21.959], [-7.672, 5.092, 21.959], [-3.636, 7.925, 21.959], [-7.672, 7.925, 21.959], [-5.654, 6.508, 21.959], [-1.618, 6.508, 21.959], [-5.654, 3.676, 21.959], [-1.618, 3.676, 21.959], [-5.654, 5.092, 24.042], [-1.618, 5.092, 24.042], [-5.654, 7.925, 24.042], [-1.618, 7.925, 24.042], [-3.636, 6.508, 24.042], [-7.672, 6.508, 24.042], [-3.636, 3.676, 24.042], [-7.672, 3.676, 24.042]]}, "notes_on_the_results": {"warnings": ["The ceramic's highest atom, from which the height is taken, is one O that stands 0.39 Å higher than the top of the bare face. It needn't have risen alone."]}, "run_times": ["search of a film's placings with PET-MAD (72 atoms): 36 s on 16 vCPUs (AMD EPYC).", "r²SCAN+rVV10 relaxation of a slab in our DFT code, 5 runs (32 to 72 atoms): 64 to 641 s each on 16 vCPUs (AMD EPYC, Intel Xeon).", "r²SCAN+rVV10 levels of a slab in our DFT code (72 atoms): 121 s on 16 vCPUs (AMD EPYC)."]}